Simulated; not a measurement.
{"formula": "Cu2MgTiSe4", "space_group": "I-42m", "property": "spin–orbit splittings at the band edges", "method": {"name": "r²SCAN with spin–orbit coupling", "program": "dft", "known_error": "In our tests on 11 semiconductors with no atom heavier than tellurium, r²SCAN's split-off energies were typically 5% under the measured ones (in Carrier and Wei, arXiv:cond-mat/0403409), while its gaps are usually too narrow, and its spin splittings have had only one test against measurement (Sakano et al., arXiv:1205.3005)."}, "notes": ["The bands, and so the gap, were made self-consistent with spin–orbit coupling, with no atom moved.", "Coordinates of k are in the reciprocal axes of the conventional cell.", "The remaining notes are on the crystal's structure and ground state.", "r²SCAN puts Cu's and Ag's filled d levels too high, so such a compound's gap is typically 0.6 to 1.1 eV too narrow, and can close."], "caution": "Some of these results are doubtful; see the notes after them.", "structure": {"cell": {"a": 5.737, "c": 11.089}, "sites": [["Cu", "4d", 0, 0.5, 0.25], ["Mg", "2a", 0, 0, 0], ["Ti", "2b", 0, 0, 0.5], ["Se", "8i", 0.2377, 0.2377, 0.3691]], "relaxed_in": "r²SCAN", "starting_structure": "a calculated one from the Alexandria database"}, "values": {"r²SCAN_gap_without_the_coupling_eV": 0.87, "r²SCAN_gap_with_the_coupling_eV": 0.86, "valence_top_at": "zone-boundary point k = (0, 0, 1)", "conduction_bottom_at": "zone-boundary point k = (0, 0, 1)", "valence_spin_splitting_meV": 0, "valence_spin_splitting_coefficient_α_eV_Å": 0.08, "conduction_spin_splitting_meV": 0, "conduction_spin_splitting_coefficient_α_eV_Å": "under 0.05"}, "ground_state": {"method": "r²SCAN", "program": "dft", "energy_above_hull_meV_per_atom": 73, "magnetic_order": "none"}, "notes_on_the_results": {"notes": ["r²SCAN's gap with the coupling, 0.86 eV, is well under HSE06's with spin–orbit coupling, 1.73, which can make the spin splittings many times too large.", "Without the coupling, neither edge is a threefold level that lies clear of the other bands, so no split-off energy is given.", "Spins at the valence edge: the band's two branches lie within 1 meV of each other. Near the zone-boundary point k = (0, 0, 1) they part by 2αk, with a linear coefficient α of 0.08 eV Å across [0 0 1] and next to nothing along it. The two branches carry next to no spin.", "Spins at the conduction edge: the band's two branches lie within 1 meV of each other. Near the zone-boundary point k = (0, 0, 1) they have no splitting that is linear in k, or one with a coefficient under 0.05 eV Å. The fit gives about 0.013, which is too small to be resolved here."]}, "run_times": {"this_property": ["r²SCAN+SOC single point with band energies (8 atoms, 75 k-points, with a search for the band edges over many further k-points): 23 s on 16 vCPUs (AMD EPYC)."]}}